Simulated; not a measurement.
{"formula": "CaPdBi", "space_group": "F-43m", "property": "relaxed structure and formation energy", "method": {"name": "r²SCAN+rVV10", "program": "our DFT code"}, "notes": ["A learned potential took the relaxation's first steps, and DFT finished it. No distortion of lower symmetry was looked for, except any that an order of spins or orbitals brings, so the crystal may be unstable against one.", "The values with spin–orbit coupling rest on a further run, with no atom moved. All the others leave it out. In our tests on six compounds, our DFT code and VASP differed by 0.01 eV per atom on average in the coupling's effect on the formation energy.", "The hull is built from a list of measured and predicted phases of these elements, in the same method. Most of those were relaxed by a learned potential and then loosely by DFT, which in a few left the potential's cell as it was.", "In our tests the cohesive energies of 22 transition metals missed by 0.4 eV per atom on average, and a compound carries its elements' errors in proportion.", "Without spin–orbit coupling, which lowers free atoms of Tl, Pb, Bi and Po, the cohesive energy is too high.", "The states at the Fermi level are averaged over about 0.1 eV.", "The formation energy is relative to fcc Ca, fcc Pd (ferromagnetic in r²SCAN+rVV10, unlike the real metal; the moments lower that metal by about 10 meV per Pd atom) and rhombohedral Bi."], "values": {"formation_energy_eV_per_atom": -0.768, "energy_above_hull_meV_per_atom": 54, "cohesive_energy_eV_per_atom": 3.84, "band_gap_eV": 0.0, "states_at_fermi_level_per_eV_per_atom": 0.71, "unenhanced_sommerfeld_coefficient_mJ_per_K2_per_mol_of_atoms": 1.69, "density_g_per_cm3": 7.8, "volume_Å3_per_atom": 25.24, "magnetic_order": "none", "formation_energy_with_spin_orbit_eV_per_atom": -0.752, "band_gap_with_spin_orbit_eV": 0.0, "states_at_fermi_level_with_spin_orbit_per_eV_per_atom": 0.58, "dimensions_of_bonding": 3, "is_polar": false, "nearest_neighbours_Å": {"Ca–Pd": 2.91, "Pd–Bi": 2.91}, "neighbours": {"Ca": "4 Pd at 2.91 Å and 6 Bi at 3.36 Å", "Pd": "4 Ca at 2.91 Å and 4 Bi at 2.91 Å", "Bi": "4 Pd at 2.91 Å and 6 Ca at 3.36 Å"}, "lowest_mixture_of_other_formulas": [{"formula": "Ca3Pd2Bi3", "space_group": "Cmcm", "share_of_atoms": 0.702, "formation_energy_eV_per_atom": -0.828, "structure_is_from": "Alexandria"}, {"formula": "Ca3Pd7Bi4", "space_group": "C2/m", "share_of_atoms": 0.246, "formation_energy_eV_per_atom": -0.602, "structure_is_by_analogy": true}, {"formula": "CaPd2", "space_group": "Fd-3m", "share_of_atoms": 0.053, "formation_energy_eV_per_atom": -0.697, "structure_is_from": "the Materials Project"}], "energy_above_that_mixture_meV_per_atom": -3}, "structure": {"cell": {"a": 6.716}, "sites": [["Ca", "4a", 0, 0, 0], ["Pd", "4c", 0.25, 0.25, 0.25], ["Bi", "4b", 0.5, 0.5, 0.5]], "relaxed_in": "r²SCAN+rVV10", "before_relaxation": {"source": "a calculated one from the Alexandria database", "space_group": "F-43m", "cell": {"a": 6.811}, "sites": [["Ca", "4a", 0, 0, 0], ["Pd", "4c", 0.25, 0.25, 0.25], ["Bi", "4b", 0.5, 0.5, 0.5]]}}, "notes_on_the_results": {"notes": ["The crystal lies 54 meV per atom above another structure of this formula, one from the Materials Project in space group Pnma. That structure has a formation energy of −0.823 eV per atom and 23.8 Å³ per atom, and is listed with 12 atoms in its primitive cell. On its own mesh of k-points, that structure's gap is zero in r²SCAN+rVV10.", "No lower state came from starting with parallel or opposed spins."], "on_the_method": {"known_error": "On compounds with a large volume per atom in our tests, it missed measured formation enthalpies by 0.06 eV per atom and volumes by 1.7% on average. Its competing phases and elements may have used any of our builds. Put on one zero, their energies agreed within 0.13 meV per atom in nine of ten, but about one magnetic run in fifty ended in another state."}}, "run_times": {"relaxation_and_ground_state": ["The learned potential PET-MAD, first guess at the structure, which DFT may not use (3 atoms): 9 s on 4 vCPUs (AMD EPYC).", "Our DFT code, r²SCAN+rVV10 single point, 8 runs: from 5 s (3 atoms, 432 k-points, light settings) to 18 s (6 atoms, 256 k-points, spin-polarised, light settings) on 4 vCPUs (Intel Xeon), summing to 76 s.", "Our DFT code, r²SCAN+rVV10 relaxation, 2 runs (3 atoms, 4 steps): 8 s (8×8×8 k-mesh) and 20 s (14×14×14 k-mesh) on 4 vCPUs (Intel Xeon).", "Our DFT code, r²SCAN+rVV10 single point with band energies (3 atoms, 9×9×9 k-mesh, bands at 108 k-points): 10 s on 4 vCPUs (Intel Xeon).", "Our DFT code, r²SCAN+rVV10 single point with density of states (3 atoms, 12×12×12 k-mesh): 11 s on 4 vCPUs (Intel Xeon).", "Our DFT code, r²SCAN+rVV10+SOC single point with density of states (3 atoms, 12×12×12 k-mesh): 19 s on 16 vCPUs (Intel Xeon).", "Together these used 14 vCPU-minutes."]}}